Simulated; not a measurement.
{"formula": "RbMgFeF6", "space_group": "Imma", "property": "refractive index and optical absorption", "method": {"name": "r²SCAN+U by independent particles, moved to HSE06's gap, without excitons, local fields, phonons or spin–orbit coupling", "program": "dft", "known_error": "We have no test on magnets, and in our tests on 54 other crystals with direct gaps over 1.2 eV, it missed the refractive index measured below the gap by 3% on average."}, "notes": ["In a magnet one shift for all transitions is crude, and those within an ion's own shell, which colour many such crystals, are missing.", "The onsets share the error of HSE06's gap. In our tests on 44 magnetic insulators of 3d metals, HSE06 missed the measured gap, mostly an edge of absorption, by 0.7 eV on average, and was usually too wide.", "Coordinates of k are in the reciprocal axes of the conventional cell.", "The remaining notes are on the crystal's structure and ground state.", "In our tests on five chlorides and bromides, the gap in r²SCAN with a U was up to 1.5 eV too narrow. We have tested no fluoride, whose gap may be several eV too narrow.", "r²SCAN+U can choose the wrong magnetic order, or give one to a crystal that really has none."], "caution": "Some of these results are doubtful; see the notes after them.", "values": {"refractive_index_at_long_wavelengths": 1.44, "electronic_permittivity": 2.07, "refractive_index_at_589_nm": 1.45, "refractive_index_at_589_nm_by_polarisation": {"along a": 1.45, "along b": 1.44, "along c": 1.45}, "birefringence_at_long_wavelengths": 0.01, "birefringence_at_589_nm": 0.01, "abbe_number": 55, "onset_of_direct_absorption_at_1_per_μm_eV": 5.32, "onset_above_band_gap_eV": 0.16, "onset_of_direct_absorption_at_10_per_μm_eV": 5.8, "direct_absorption_at_589_nm_per_μm": 0, "efficiency_of_an_ideal_solar_cell_0.5_μm_thick_by_direct_absorption_percent": 0.0}, "structure": {"cell": {"a": 7.189, "b": 7.351, "c": 10.316}, "sites": [["Rb", "4e", 0, 0.25, 0.5983], ["Mg", "4c", 0.25, 0.25, 0.25], ["Fe", "4a", 0, 0, 0], ["F", "4e", 0, 0.25, 0.3184], ["F", "4e", 0, 0.25, 0.9327], ["F", "16j", 0.1933, 0.0549, 0.1218]], "relaxed_in": "r²SCAN+U (U = 2.5 eV on Fe)", "starting_structure": "a guess, made by putting other elements into a known structure and scaling its cell"}, "ground_state": {"method": "r²SCAN+U", "program": "dft", "energy_above_hull_meV_per_atom": 4, "magnetic_order": "antiferromagnetic"}, "notes_on_the_results": {"notes": ["Every transition is moved up by 1.36 eV, which makes the least direct gap 5.16 eV, as in HSE06. That is also its band gap, to within 0.02 eV.", "The transition across r²SCAN+U's least direct gap, at the zone-boundary point k = (0.5, 0.5, 0), is forbidden or nearly so: its Kane energy 2|p|²/m is under 0.01 eV. No transition at that point up to 3.0 eV higher has a mean Kane energy of 1 eV.", "Some polarisation reaches 1 per μm at 5.21 eV, but from 5.38 to 5.59 eV none does, and only at 5.68 eV do they all. By axis, it is first reached at 5.21 eV along a, 5.59 eV along b and 5.22 eV along c. In between, the strongest absorption falls back to 0.00 per μm, at 5.50 eV.", "Up to 12 eV, the mean ε₂, smoothed by 0.1 eV, has 5 peaks, of which the lowest in energy and the most prominent are 0.40 at 5.8 eV, 1.2 at 6.7 eV, 0.80 at 8.1 eV and 0.91 at 9.4 eV.", "A weaker band lies below the main absorption, and the onset at 1 per μm may be either's."]}, "run_times": {"this_property": ["HSE06 single point with band energies (18 atoms, 3×3×3 k-mesh, bands at 5 k-points, spin-polarised): 70 s on 16 vCPUs (Intel Xeon).", "r²SCAN+U single point with independent-particle optics (18 atoms, 144 k-points, 72-point k-mesh for the optics, 145 bands, k·p interpolation between the k-points, spin-polarised): 86 s on 16 vCPUs (Intel Xeon).", "r²SCAN+U single point with independent-particle optics (18 atoms, 144 k-points, 1 k-point for the optics, 43 empty bands, spin-polarised): 51 s on 16 vCPUs (Intel Xeon).", "Together these used 55 vCPU-minutes."]}}